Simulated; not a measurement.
{"title": "A matched pair for the selective deposition of Mo: MoCl₅, with BuSH as the inhibitor, on Rh(111) and on SiO₂", "precursor": "MoCl₅ [molybdenum pentachloride]", "inhibitor": "BuSH [butanethiol]", "series": ["Selective deposition: MoCl₅ [molybdenum pentachloride], after BuSH [butanethiol], on two surfaces. The first is each member in turn, and the second is amorphous SiO₂ with 4.1 OH per nm²"], "method": "Plane-wave PAW DFT, on periodic slabs. Learned potentials quenched any glass and proposed the poses and paths, and r²SCAN+rVV10 refined the lowest, so it gives the structures, bond lengths and charges. The other functionals' energies are single points on those structures, with hybrids only where the slab has a gap. A lower pose or path may exist, and only a few sorts of first reaction were searched. On a layer those were up to three sorts at what is left of the surface, and one attack on the inhibitor.", "known_errors": "Such calculations failed our test of whether they predict a measured selectivity. A kinetic rule, which we fixed beforehand, turned their energies into a call of growth on one surface, on the other, or with no selectivity. It was right for 22 of 50 published cases (44%), where always saying “no selectivity” is right for 25. Of the 25 selective cases it got 6 and had 3 backwards, and it called 9 of the other 25 selective. Where all the functionals agreed it was right for 19 of 38. On 24 further cases it got 11, as does that same guess. This tests the slabs, the energies and that rule together, and says nothing of any one energy's accuracy. The simpler comparisons of rates that are given here weren't tested themselves, and neither they nor the methods' agreement should be read as a forecast of whether or where a film grows. Each surface is one small, ideal patch, which is taken to stay as it is. A rate is that of the most reactive site that was found, however scarce, so a face with few such sites can seem as reactive as one with many. Steps, grain boundaries, dirt, later reactions, the precursor's decomposition in the gas and the growth of nuclei are left out, so a ratio of first steps' rates isn't a film's selectivity. This method's transition states missed our check against measurements: r²SCAN+rVV10 put 18 of 19, mostly of small molecules on silicon and metals, lower against the gas than experiments do, and was off by 0.38 eV on average (76% of their mean size, or 3.7 decades in a rate at 250 °C), and rev-vdW-DF2 by 0.30 eV (59%). A second check judged r²SCAN+rVV10's mean errors by pass marks that we fixed beforehand. Its measurements are mostly of small molecules, and its desorptions mostly of weakly bound ones, near 200 K. The 55 free-energy barriers to desorption from metals were 22% off, mostly too high, which passes, but is no better than guessing one value for all (rev-vdW-DF2 was 30% off, mostly too low, and misses). Without Au and Ag r²SCAN+rVV10's error is 32%, which would miss. The 31 on bare oxides and graphite were 18% off, which passes (rev-vdW-DF2 was 29% off, and misses). The 20 prefactors of desorption were 1.5 decades off, mostly too high, which only just passes, but is no better than guessing one value for all. The 16 free-energy barriers to a first reaction on metals were 26% off, mostly too low, which misses (rev-vdW-DF2 was 26% off, mostly too low, and misses). The 14 free-energy barriers to a layer's decomposition on metals were 51% off, mostly too high, which misses, and is no better than guessing one value for all (rev-vdW-DF2 was 50% off, and misses). The worst was four times too high, in a perfect layer that left its fragments no free site, and 3 more layers gave no value. The 10 chances that a precursor reacts at a collision were 4.2 decades off, too high in 8, which misses, and is no better than guessing one value for all (rev-vdW-DF2 was 4.0 decades off, too high in 8, and misses). About half of those references are our estimates from the dose that saturates a face, whereas the calculation is for its best site. The 12 chances that H₂ or CH₄ reacts at a collision with a metal were 1.6 decades off, too high in 12, which passes (rev-vdW-DF2 was 1.0 decades off, too high in 10, and passes). The 43 full layers' densities were 27% off, which misses. On metals the outcome was right for 42 of 43 molecules that react on heating, and 18 of 27 that leave whole, which misses. Another 5 of its slowest cases hadn't ended. No rate was checked for a precursor of Mo, Ru or Hf, on a native oxide, or for any precursor on a layer. The SiO₂ slab isn't in its lowest form. The values here count from the slab as it was prepared, unless they say otherwise.", "definitions": "Energies are electronic ones, in eV, with no zero-point term. A binding energy, a top and a reaction energy count from the surface and the molecule apart, and are negative where they lie lower. A reaction's top is its highest saddle, or what stands in for one, and its products may lie higher still. Its barrier is that top above the whole molecule's bound state, as it's given. No barrier was searched between that state and the gas or a path's start, so the desorption barrier is taken as the binding's size. A reaction's values are those of the site where its path was followed, and its product may lie lower at another. A table of the fastest reaction's rates takes each method's own fastest at each temperature. But on a layer each reaction's way in from the gas was followed too, and gives the top where it's the harder step. A layer's loss counts from the intact layer, with any co-reactant apart. It's that of one of the better-held molecules, so a weaker one may go sooner, and the last ones later. A method that has no value for it is given r²SCAN+rVV10's in the fates. Those and the uptakes are a freshly dosed layer's, before any co-reactant. A star marks what is bound to the surface, and ·H a molecule or ligand that has taken up a hydrogen.", "rates": {"about": "Rates are by transition-state theory, from each named method's energies on r²SCAN+rVV10's structures, with a value for each temperature. The spread is the range of the methods' logarithms. rev-vdW-DF2 and optB88-vdW are close kin, so their agreement shows little. Gases are ideal, with their translation, rigid rotation, symmetry number and spin. Calculated vibrations are r²SCAN+rVV10's harmonic ones, of the whole molecule and of the surface's light atoms that it engages. A small imaginary one counts as real, and any under 50 cm⁻¹ is raised to that. Vibrations from the clean face are r²SCAN+rVV10's harmonic ones for the same sort of state without the inhibitor, so they leave out any entropy that crowding takes. Estimated vibrations come from a rule of ours, which turns a gas's rigid motions into soft vibrations and is fitted to calculated ones, so their prefactors are only typical ones. On 919 calculated states, most of them outside that fit, it misses the free energy's thermal part by 12% on average (about 13-fold in a rate at 280 °C), and by far more with bulky ligands, so it's shifted to match a like calculated state where there is one. Every site is taken to cover 0.2 nm², to match the calculated one, to ignore its neighbours and to trap each molecule that strikes it while it's empty. Desorption follows from that by detailed balance. “At once” marks a constant over kT/h, about 10¹³ s⁻¹, where this theory fails and no spread is given. A reaction's rate is how fast an unreacted site is converted for good, if that were its only reaction. A product can fall back until its by-product leaves, or until a further step uses it up, which is assumed to take a second. Only the time that a site spends unreacted is counted, so a rate can exceed that step's. A layer's group that leaves as a molecule counts as lost only once it's in the gas. An H atom that splits off an arriving molecule on a metal is assumed not to return. The rate includes the wait for a molecule, so it can't exceed the collisions, and methods that all reach that limit may still differ on the barrier. Tunnelling, other conformers and a weakly bound molecule's free gliding are left out, so the spread isn't the whole error. These are single steps on an ideal face, and not rates of growth.", "celsius": [250, 400, 550], "pressures_Pa": {"precursor": 10, "inhibitor": 100}}, "surfaces": {"Rh(111)": {"is": "bare Rh(111)", "note": "In r²SCAN+rVV10 this slab is slightly lower with weak magnetic moments, which are probably an artefact of the functional.", "work_function_eV": {"r²SCAN+rVV10": 5.22}}, "SiO₂": {"is": "amorphous SiO₂ with 4.1 OH per nm²", "note": "This is one patch of 1.5 nm² of one glass, whose sites differ from each other and from other patches'. It has strained small rings, and hollows about 5 Å deep.", "slab's_band_edges_from_the_vacuum_eV": {"r²SCAN+rVV10": {"highest_filled": -8.15, "lowest_empty": -1.93}, "HSE06-D3(BJ)": {"highest_filled": -9.09, "lowest_empty": -1.75}}}}, "precursor_on_the_clean_surfaces": {"Rh(111)": {"cell": "0.99 nm², 64 atoms before the gas, 3×3 k-points and 510 eV", "whole_molecule": {"held_by": "3 bonds between its Mo and the face's Rh and 6 bonds between its Cl and the face's Rh", "shortest_distances_Å": {"its Mo to the face's Rh": 2.43, "its Cl to the face's Rh": 2.36}, "its_most_stretched_bond": "Mo–Cl, by 16%", "bader_charge_of_the_bound_molecule_e": -0.73, "binding_energy_eV": {"r²SCAN+rVV10": -5.09, "rev-vdW-DF2": -4.32, "optB88-vdW": -4.23, "spread": "0.86 eV (17%)"}, "vibrations": "calculated", "desorption": {"log10_prefactor_per_second_at_400_C": 18.0, "log10_rate_constant_per_second": {"r²SCAN+rVV10": [-29.8, -19.1, -12.4], "rev-vdW-DF2": [-22.4, -13.4, -7.7], "optB88-vdW": [-21.5, -12.7, -7.1], "spread": [8.3, 6.4, 5.3]}}}, "fastest_reaction_by_r²SCAN+rVV10_at_400_C": {"equation": "MoCl₅ → MoCl₄* + Cl*", "doubts": ["Some of these results are doubtful; see the notes after them."], "sort": "scission of its Mo–Cl bond", "lengths_at_its_top_Å": {"Mo–Cl, parting": 3.23}, "bader_charge_of_the_gas's_atoms_at_its_end_e": -0.96, "reaction_energy_eV": {"r²SCAN+rVV10": -5.43, "rev-vdW-DF2": -4.59, "optB88-vdW": -4.5, "spread": "0.93 eV (17%)"}, "vibrations": "calculated", "log10_prefactor_per_second_at_400_C": 12.8, "notes_on_the_results": {"doubts": ["By r²SCAN+rVV10 at 400 °C its product mostly falls back, so its rate rests on the assumed further step, and would be higher if that is quicker, as when its parts move apart on the metal or one of them desorbs.", "Its reaction energy is that of a lower form of the product, to which no way was calculated."]}}}, "SiO₂": {"cell": "1.45 nm², 101 atoms before the gas, 1×1 k-points and 540 eV", "whole_molecule": {"held_by": "1 bond between its Mo and the face's O and 1 hydrogen bond between its Cl and the face's H", "shortest_distances_Å": {"its Mo to the face's O": 2.28, "its Cl to the face's H": 2.11}, "bader_charge_of_the_bound_molecule_e": -0.04, "binding_energy_eV": {"r²SCAN+rVV10": -1.08, "rev-vdW-DF2": -0.9, "optB88-vdW": -1.18, "HSE06-D3(BJ)": -1.15, "spread": "0.28 eV (26%)"}, "vibrations": "calculated", "desorption": {"log10_prefactor_per_second_at_400_C": 17.6, "log10_rate_constant_per_second": {"r²SCAN+rVV10": [8.3, 10.4, 11.7], "rev-vdW-DF2": [10.0, 11.7, 12.8], "optB88-vdW": [7.4, 9.7, 11.1], "HSE06-D3(BJ)": [7.6, 9.9, 11.3], "spread": [2.6, 2.0, 1.7]}}}, "fastest_reaction_by_r²SCAN+rVV10_at_400_C": {"equation": "O–H* + MoCl₅ → O–MoCl₄* + HCl", "doubts": ["Some of these results are doubtful; see the notes after them."], "sort": "exchange of its Cl with the face's O–H", "lengths_at_its_top_Å": {"O–H, parting": 1.83, "H–Cl, forming": 1.31, "Mo–O, forming": 1.96}, "reaction_energy_with_the_by_product_in_the_gas_eV": {"r²SCAN+rVV10": -0.2, "rev-vdW-DF2": -0.15, "optB88-vdW": -0.4, "HSE06-D3(BJ)": -0.35, "spread": "0.25 eV (125%)"}, "the_same_with_the_product_settled_to_a_lower_form_which_the_rates_do_not_use_eV": {"r²SCAN+rVV10": -0.67, "rev-vdW-DF2": -0.5, "optB88-vdW": -0.65, "HSE06-D3(BJ)": -0.72, "spread": "0.22 eV (33%)"}, "desorption_barrier_of_the_by_product_eV": {"r²SCAN+rVV10": 0.34, "rev-vdW-DF2": 0.31, "optB88-vdW": 0.4, "HSE06-D3(BJ)": 0.37, "spread": "0.09 eV (26%)"}, "vibrations": "calculated", "log10_prefactor_per_second_at_400_C": 13.3, "notes_on_the_results": {"doubts": ["Another proposed path, which might be lower, came to nothing in DFT."]}}, "other_reactions": [{"equation": "MoCl₅ → MoCl₄* + Cl*", "no_result": "DFT followed it, but its top, its product or its rate was unsound, so its values are left out. As calculated it wasn't clearly faster than those that are given, though it might be."}]}}, "inhibitor_on_the_clean_surfaces": {"Rh(111)": {"cell": "0.99 nm², 64 atoms before the gas, 3×3 k-points and 510 eV", "whole_molecule": {"held_by": "2 bonds between its S and the face's Rh", "shortest_distances_Å": {"its S to the face's Rh": 2.24}, "bader_charge_of_the_bound_molecule_e": 0.11, "binding_energy_eV": {"r²SCAN+rVV10": -1.96, "rev-vdW-DF2": -1.65, "optB88-vdW": -1.62, "spread": "0.34 eV (17%)"}, "vibrations": "calculated", "desorption": {"log10_prefactor_per_second_at_400_C": 17.8, "log10_rate_constant_per_second": {"r²SCAN+rVV10": [-0.1, 3.9, 6.4], "rev-vdW-DF2": [2.8, 6.2, 8.3], "optB88-vdW": [3.1, 6.4, 8.5], "spread": [3.2, 2.5, 2.1]}}}, "fastest_reaction_by_r²SCAN+rVV10_at_400_C": {"equation": "BuSH → SBu* + H*, by S–H scission", "doubts": ["Some of these results are doubtful; see the notes after them."], "sort": "scission of its S–H bond", "lengths_at_its_top_Å": {"S–H, parting": 1.48}, "bader_charge_of_the_gas's_atoms_at_its_end_e": -0.29, "vibrations": "calculated", "log10_prefactor_per_second_at_400_C": 12.7, "notes_on_the_results": {"doubts": ["Its reaction energy is that of a lower form of the product, to which no way was calculated."]}}, "other_reactions": [{"equation": "BuSH → C₄H₉S* + H*, by C–H scission", "doubts": ["Some of these results are doubtful; see the notes after them."], "notes_on_the_results": {"doubts": ["Another proposed path, which might be lower, came to nothing in DFT.", "Its reaction energy is that of a lower form of the product, to which no way was calculated."]}}]}, "SiO₂": {"cell": "1.45 nm², 101 atoms before the gas, 1×1 k-points and 540 eV", "whole_molecule": {"held_by": "2 hydrogen bonds between its S and the face's H", "shortest_distances_Å": {"its S to the face's H": 2.17}, "bader_charge_of_the_bound_molecule_e": 0.09, "binding_energy_eV": {"r²SCAN+rVV10": -0.94, "rev-vdW-DF2": -0.9, "optB88-vdW": -1.14, "HSE06-D3(BJ)": -1.03, "ωB97M-V": -0.94, "spread": "0.24 eV (26%)"}, "vibrations": "calculated", "desorption": {"log10_prefactor_per_second_at_400_C": 17.2, "log10_rate_constant_per_second": {"r²SCAN+rVV10": [9.5, 11.2, 12.3], "rev-vdW-DF2": [9.9, 11.6, 12.6], "optB88-vdW": [7.5, 9.7, 11.1], "HSE06-D3(BJ)": [8.6, 10.6, 11.8], "ωB97M-V": [9.5, 11.3, 12.3], "spread": [2.4, 1.9, 1.5]}}}, "fastest_reaction_by_r²SCAN+rVV10_at_400_C": {"equation": "OH* + BuSH → SBu* + H₂O", "sort": "condensation of its S–H with the face's O–H group", "lengths_at_its_top_Å": {"S–H, parting": 1.68, "Si–O, parting": 1.74, "H–O, forming": 1.16, "Si–S, forming": 2.47}, "desorption_barrier_of_the_by_product_eV": {"r²SCAN+rVV10": 0.2, "rev-vdW-DF2": 0.06, "optB88-vdW": 0.13, "HSE06-D3(BJ)": 0.06, "ωB97M-V": 0.17, "spread": "0.14 eV (70%)"}, "vibrations": "calculated", "log10_prefactor_per_second_at_400_C": 11.9}, "other_reactions": [{"equation": "BuSH → SBu* + H*, by S–H scission, opening one of the face's Si–O bonds", "notes_on_the_results": {"doubts": ["At 400 °C its product mostly falls back.", "A path with a saddle 0.12 eV lower was passed over, for its poorer product or its other stages."]}}]}}, "inhibitor_layers": {"Rh(111)": {"form": "a layer of C₄H₉S from BuSH, held by S–Rh bonds (BuSH → C₄H₉S* + ½ H₂)", "molecules_in_the_cell": 7, "molecules_per_nm2": 7.0, "height_Å": 8.0, "bonds_to_the_face": {"S–Rh": {"for_each_molecule": 2.9, "mean_Å": 2.4}}, "share_of_the_face_hidden_from_above": 1.0, "widest_opening_from_above_Å": 0.1, "widest_opening_with_one_missing_Å": 2.2, "energy_of_adding_the_first_eV": {"r²SCAN+rVV10": -2.44, "rev-vdW-DF2": -2.2, "optB88-vdW": -2.16, "spread": "0.28 eV (11%)"}, "loss_by_heat": {"equation": "C₄H₉S* → C₄H₉* + S*", "doubts": ["Its top is the highest structure on the lowest way through all that DFT's search calculated, and may be no true saddle.", "Some of these results are doubtful; see the notes after them."], "vibrations": "estimated", "log10_rate_of_crossing_its_top_per_molecule_per_second": {"r²SCAN+rVV10": [2.1, 4.5, 6.0], "rev-vdW-DF2": [1.0, 3.6, 5.3], "optB88-vdW": [1.4, 3.9, 5.5], "spread": [0.9, 0.7]}, "notes_on_the_results": {"doubts": ["An approximate top stands in for its transition state, so its rate is rough. By r²SCAN+rVV10 at 400 °C its product mostly falls back, so its rate of crossing is an upper limit on its decomposing by this path.", "In C₄H₉S* → C₄H₉* + S* nothing was followed to the gas. Its products were reached by no joined path, and may still lie far above their lowest places. So the molecule may decompose nearly as fast as it crosses that top.", "The layer is crowded, in that its weakest molecule gains 1.4 eV less than a lone one in r²SCAN+rVV10. Any one molecule's loss can relieve that, so a fast loss may only thin the layer."]}}}, "SiO₂": {"form": "a layer of C₄H₉S from BuSH, held by S–Si bonds, in place of some of the face's OH (BuSH + OH* → C₄H₉S* + H₂O)", "molecules_in_the_cell": 5, "molecules_per_nm2": 3.4, "height_Å": 3.5, "bonds_to_the_face": {"S–Si": {"for_each_molecule": 1.0, "mean_Å": 2.11}}, "share_of_the_face_hidden_from_above": 0.94, "widest_opening_from_above_Å": 1.6, "widest_opening_with_one_missing_Å": 2.4, "face's_protons_left_in_the_cell": {"O–H": 1}, "energy_of_adding_the_first_eV": {"r²SCAN+rVV10": 0.24, "rev-vdW-DF2": 0.19, "optB88-vdW": 0.06, "HSE06-D3(BJ)": 0.06, "ωB97M-V": 0.2, "spread": "0.18 eV (75%)"}, "notes_on_the_results": {"doubts": ["By r²SCAN+rVV10 this form wouldn't be taken up in 100 s at 100 Pa and then stay for a second, between 100 and 300 °C, so the layer may not form.", "At 200 °C, with the inhibitor at 100 Pa and what it gives off at 0.1 Pa, this layer's free energy is about 1.7 eV a cell above that of the clean face, by r²SCAN+rVV10 and a lone molecule's thermal terms. So it would fill only with more of the inhibitor, or less of that gas."]}}}, "precursor_on_a_full_layer": {"Rh(111)": {"note": "These take the layer as given, though r²SCAN+rVV10 doesn't show it to stay at 250 or 400 or 550 °C.", "cell": "0.99 nm², with 162 atoms in the slab and its layer, 2×2 k-points and a cutoff of 510 eV", "doubts": ["Some of these results are doubtful; see the notes after them."], "whole_molecule": {"held_by": "the charge that it has traded with the surface, with no bond or hydrogen bond, going by distances", "shortest_distances_Å": {"its Mo to an inhibitor's H": 3.17}, "height_of_its_Mo_above_the_undisturbed_layer's_highest_heavy_atom_Å": 3.6, "bader_charge_of_the_bound_molecule_e": -0.46, "binding_energy_eV": {"r²SCAN+rVV10": -1.13, "rev-vdW-DF2": -0.9, "optB88-vdW": -1.1, "spread": "0.23 eV (20%)"}, "vibrations": "estimated", "desorption": {"log10_prefactor_per_second_at_400_C": 16.8, "log10_rate_constant_per_second": {"r²SCAN+rVV10": [7.3, 9.4, 10.8], "rev-vdW-DF2": [9.6, 11.2, 12.2], "optB88-vdW": [7.6, 9.7, 11.0], "spread": [2.3, 1.8, 1.4]}}}, "notes_on_the_results": {"doubts": ["The bound precursor is partly or wholly an ion, with no bond to the face or the layer. Such ions repel, so this binding holds only for about one to a cell, and doesn't show that they would fill the sites. No hybrid checked that transfer of charge, which semilocal functionals tend to overstate."]}}, "SiO₂": "It wasn't calculated, since this layer isn't shown to stay at any of these temperatures, by any of the methods."}, "precursor_on_a_layer_with_one_molecule_missing": {"Rh(111)": {"note": "These take the layer as given, though r²SCAN+rVV10 doesn't show it to stay at 250 or 400 or 550 °C.", "cell": "0.99 nm², with 148 atoms in the slab and its layer, 2×2 k-points and a cutoff of 510 eV", "doubts": ["Some of these results are doubtful; see the notes after them."], "whole_molecule": {"held_by": "the charge that it has traded with the surface, with no bond or hydrogen bond, going by distances", "shortest_distances_Å": {"its Cl to an inhibitor's H": 2.75}, "height_of_its_Mo_above_the_undisturbed_layer's_highest_heavy_atom_Å": 2.8, "bader_charge_of_the_bound_molecule_e": -0.53, "binding_energy_eV": {"r²SCAN+rVV10": -1.4, "rev-vdW-DF2": -1.19, "optB88-vdW": -1.42, "spread": "0.23 eV (16%)"}, "vibrations": "estimated", "desorption": {"log10_prefactor_per_second_at_400_C": 16.8, "log10_rate_constant_per_second": {"r²SCAN+rVV10": [4.7, 7.5, 9.1], "rev-vdW-DF2": [6.7, 9.0, 10.4], "optB88-vdW": [4.6, 7.3, 9.0], "spread": [2.1, 1.7, 1.4]}}}, "notes_on_the_results": {"doubts": ["The bound precursor is partly or wholly an ion, with no bond to the face or the layer. Such ions repel, so this binding holds only for about one to a cell, and doesn't show that they would fill the sites. No hybrid checked that transfer of charge, which semilocal functionals tend to overstate.", "The search met a form of the layer that lies 0.25 eV below the one that it was given, and its energies count from that."]}}, "SiO₂": "It wasn't calculated, since this layer isn't shown to stay at any of these temperatures, by any of the methods."}, "comparison": {"about": "These are calculated steps on ideal slabs, and no forecast of whether or where a film grows, even where the methods agree. A rule that we built on such steps called 22 of 50 published cases of selective deposition rightly (44%), where always saying “no selectivity” gets 25. What follows comes from the same states as the rates above. The precursor's uptake is how often an empty site gains it for at least a second. Where the bound molecule stays that long, every collision is assumed to count, less any that a calculated saddle before that state turns back. Otherwise it's the collisions times the chance of its likeliest reaction that leaves its central atom there. It has a range where a product can fall back or carry that atom off, or where the whole molecule, if it ignored its neighbours, would fill most sites but leaves within a second, as the further step that uses that state up takes a second or no time. Where r²SCAN+rVV10 has a by-product leave within that second, its calculated exit is the further step, and gives no range. By our own criterion the inhibitor stays where a lone molecule takes the layer's form within 100 s at 100 Pa, and then can't return to the gas within a second. A form that loses an H to a metal, or an acidic one to a bare metallic nitride's N or a metal's adsorbed O (whose hop to the metal is assumed), stays instead unless it's over 0.2 eV uphill in free energy, with that H adsorbed or gone as H₂ at 0.1 Pa, and always where we lack the H's energy. The layer is then taken to be complete, unless heat removes one of its molecules, or takes one over the top of a scission on a metal (other than a β hydrogen's), within a second, which may only thin it, and the precursor then has no rate. Nor has it where a form that wouldn't last crosses such a top, or loses one of two fragments other than H, sooner than it returns to the gas. Otherwise, where no form stays the surface is taken to be clean, though a few molecules may still break there, and where only another form does, whose layer wasn't calculated, the precursor has no rate. A layer is full by our own cut-off on what a further molecule gains, and a missing molecule's site is as it was before the inhibitor came. Further bonds, cross-links and reactions of a molecule's leftover ligands are left out, and only a few sorts of loss were searched. A form that has given off a by-product is assumed not to return, though on a hydroxylated oxide it might, by taking a neighbouring OH's proton.", "the_inhibitor's_fate": {"Rh(111)": {"r²SCAN+rVV10": ["may decompose", "thins or decomposes", "thins or decomposes"], "rev-vdW-DF2": ["may decompose", "thins or decomposes", "thins or decomposes"], "optB88-vdW": ["may decompose", "thins or decomposes", "thins or decomposes"]}, "SiO₂": {"r²SCAN+rVV10": ["reacts too slowly to stay", "reacts too slowly to stay", "reacts too slowly to stay"], "rev-vdW-DF2": ["reacts too slowly to stay", "reacts too slowly to stay", "reacts too slowly to stay"], "optB88-vdW": ["reacts too slowly to stay", "reacts too slowly to stay", "reacts too slowly to stay"], "HSE06-D3(BJ)": ["reacts too slowly to stay", "reacts too slowly to stay", "reacts too slowly to stay"], "ωB97M-V": ["reacts too slowly to stay", "reacts too slowly to stay", "reacts too slowly to stay"]}}, "log10_of_the_precursor's_uptake_on_Rh(111)_over_that_on_SiO₂": {"without the inhibitor": {"r²SCAN+rVV10": [1.0, 1.8, 2.2], "rev-vdW-DF2": [2.0, 2.5, 2.8], "optB88-vdW": [0.0, 0.4, 1.0], "spread": [2.0, 2.1, 1.8]}}, "at_400_C": {"without the inhibitor": "By r²SCAN+rVV10, on Rh(111) the precursor binds by 5.1 eV and stays, and is assumed to be taken up at every collision, which is an upper limit, as any barrier on its way in is left out. On SiO₂ the precursor is taken up by reacting (O–H* + MoCl₅ → O–MoCl₄* + HCl), at about 10^2 s⁻¹. On SiO₂ that reaction may have an easier way than the one that is given, so the rate may be too low. Its calculated uptake is at least tenfold faster on Rh(111) by r²SCAN+rVV10 and rev-vdW-DF2, but within tenfold on the two by optB88-vdW. It's over 1 s⁻¹ on both by all 3 methods."}}, "run_times": {"about": "Measured hours of all the calculations that this pair draws on, most of which other records share. A card is a GPU.", "programs": ["dft", "dft", "PET-MAD-S 1.6.0", "simple-dftd3 1.7"], "r²SCAN+rVV10": {"core_hours": 1631.6}, "rev-vdW-DF2": {"core_hours": 106.06}, "optB88-vdW": {"core_hours": 103.13}, "HSE06-D3(BJ)": {"core_hours": 1.54, "card_hours": 0.15}, "ωB97M-V": {"core_hours": 0.53, "card_hours": 0.15}, "searches, and other runs": {"core_hours": 375.91, "card_hours": 0.18}}}